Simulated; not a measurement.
{"formula": "Th3Bi4", "space_group": "I-43d", "property": "Bader charges", "method": {"name": "r²SCAN+rVV10, with Bader's analysis of the density", "program": "our DFT code", "known_error": "In our tests on over 100 crystals, our DFT code's and VASP's mean charges of an element differed by 0.01 e in the median, and by about 0.3 e at most, in perchlorates, where our DFT code's match a calculation with all the electrons."}, "notes": ["A Bader charge is not an oxidation state: in a salt it's usually smaller, and in an alloy it also counts how the atoms share the space.", "Our own script averages the atoms' charges, and gives any maximum of the density on a bond between two like atoms of a non-metal or metalloid to those atoms.", "The values leave out spin–orbit coupling.", "The remaining notes are on the crystal's structure and ground state.", "Without spin–orbit coupling, the gap in r²SCAN+rVV10 of a compound of Pb, Bi or Po can be far wider than the real one, as it is in PbTe and Bi₂Te₃.", "With spin–orbit coupling a gap in r²SCAN+rVV10 is usually too narrow, so it needn't be nearer the real one than the gap without."], "structure": {"cell": {"a": 9.616}, "sites": [["Th", "12a", 0.375, 0, 0.25], ["Bi", "16c", 0.0791, 0.0791, 0.0791]], "relaxed_in": "r²SCAN+rVV10", "starting_structure": "a calculated one from the Materials Project"}, "values": {"mean_charges_e": {"Th": 1.69, "Bi": -1.27}, "mean_basin_volumes_Å3": {"Th": 25.5, "Bi": 36.5}}, "ground_state": {"method": "r²SCAN+rVV10", "program": "our DFT code", "energy_above_hull_meV_per_atom": 0, "magnetic_order": "none"}, "run_times": {"this_property": ["Our DFT code, r²SCAN+rVV10 single point with Bader charges (14 atoms, 5×5×5 k-mesh): 32 s on 4 vCPUs (AMD EPYC)."]}}